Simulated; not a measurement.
{"what": "The passage of one Ne atom from the gas through monolayer h-BN with a six-atom hole (one ring) whose 6 rim atoms each carry one H.", "series": ["Gases through monolayer h-BN with a six-atom hole (one ring) whose 6 rim atoms each carry one H (the gas changes)", "Ne through openings in monolayer h-BN (the opening changes)", "Ne through sheets with a six-atom hole (one ring) whose 6 rim atoms each carry one H (the sheet changes)"], "method": "Plane-wave PAW DFT in VASP 6.6.1, with Gaussian smearing of 0.01 eV, and a correction of the energy for the cell's dipole. Structures, and every value that names no other method, are from r²SCAN+rVV10 on Γ alone, at its own lattice constant. Structures, paths and vibrations are on quicker settings (450 eV, coarser grids and softer datasets), and the values under energies are single points at 500 eV. At each minimum and top the next lower total moment was tried too. So was the next higher, if the free guest and the empty sheet have that much, if moments were opposed, or if the gap for turning a spin was under 1.2 eV. Where a low-lying state had two or more unpaired electrons on separate atoms, one start with those opposed was tried as well. The values of HSE06+D3(BJ), rev-vdW-DF2, RPBE+D3(0) are single points at those structures, from r²SCAN+rVV10's lowest spin state and any of another total within 0.4 eV, and not their own minima or saddles. D3 is added by the library dftd3, with no three-body term. The periodic cell is neutral, with one guest, and the sheet free-standing, with no substrate or field. Spin is collinear, with no spin–orbit coupling. Energies are static, with no zero-point or thermal terms, except where they say so.", "search": "The learned potential PET-MAD-S 1.6 proposed the structures. It relaxed the gas from 36 random places and turns within the sheet, each at a fixed height and within 3.1 Å of the defect's middle, and from ten above it. From 2 of the lowest of those in which the gas and the sheet stayed whole, it pulled the gas out to both sides, which gave 2 whole ways through. r²SCAN+rVV10 followed the lowest from end to end, by our own optimiser: each image was relaxed across the path, with a spring to its proposed place, and the saddles of any highest humps were then converged with no spring. A saddle's order was tested only in the gas's own vibrations. Minima were relaxed in r²SCAN+rVV10 with every atom free and the cell fixed. No way was tried on which the gas comes out in pieces or changes atoms with the sheet, and reactions weren't searched for, so a lower route or minimum may exist.", "lab_check": "This kind missed four of its five marks against measurements, in r²SCAN+rVV10, one of them only for want of two rates. The barriers out of bilayer silica's cage for Ar, Kr and Xe are 1% under, 11% over and 22% over those that we infer from release temperatures on Ru (Zhong et al., Adv. Funct. Mater. 29, 1806583), so their rise from Ar to Xe is 57% too steep. Ten wells on graphene are 19% deeper in all than values scaled from graphite's, and neon's twice as deep. Three wells' heights are within 4%. Of twelve measured limits on rates through perfect sheets, ten are met, and for two we have no rate. We found no measured barrier for a known vacancy, boundary or hole, so those are unchecked.", "known_errors": "The search can miss a lower path or minimum. Eight random cases were searched again, harder and from another seed: seven gave the same within 2 meV, and one a top 16% higher. In cells 1.8 times as large, three cases on graphene and h-BN had tops and wells within 7%. The other functionals are at the main one's lattice constant, so part of their spread is strain. In graphene and h-BN, RPBE gains about 0.8 eV for each Å by which the sheet's bonds lengthen in all, which can be most of a low barrier, and rev-vdW-DF2 a third of that. On the chalcogenides that turns the relaxations' noise into up to 0.01 eV, or all of helium's well. ", "definitions": "Energies count from the free, relaxed gas and the empty sheet, unless they say otherwise. The path runs from above the sheet to below it. A height is that of the gas's centre of mass over the sheet's middle plane, as that lies about the opening. A well is a minimum in which the gas is whole, and none of its atoms lies within 1.2 times their covalent radii's sum of one of the sheet's. A minimum that fails that test counts as bonded, but for a noble gas's. The energy that is simply called the well's is that of the lowest before the path's first hump, or where the faces are alike, of any deeper one after its last, whose mirror image would come first. One within the opening is any between the first and last humps, and can lie outside the sheet. The contacts are the shortest, and the tightest for the atoms' covalent radii, and needn't be whole shells. An element's widening is the mean move, away from the gas and within the sheet's plane, of its atom that is nearest to the gas and any up to 0.3 Å further.", "empty_sheet": {"cell": "B33N33H6", "lattice_constant_A": 2.498, "faces_are_alike": true, "widest_straight_channel_radius_to_the_nuclei_A": 1.72, "buckling_A": 0.01, "cell_moment_muB": 0, "gap_between_the_cells_levels_at_Γ_eV": {"r²SCAN+rVV10": 4.93, "HSE06+D3(BJ)": 5.62}, "about": "It was relaxed from the lowest form that an earlier search, in our DFT code, had found from starts near the plain cut. One whose atoms have hopped to other sites could be lower.", "largest_move_as_the_opening_relaxed_A": 0.17}, "free_gas": {"moment_muB": 0}, "energies": {"top_over_the_free_gas_eV": {"r²SCAN+rVV10": 0.68, "HSE06+D3(BJ)": 0.84, "rev-vdW-DF2": 0.72, "RPBE+D3(0)": 0.6}, "well_over_the_free_gas_eV": {"r²SCAN+rVV10": -0.064, "HSE06+D3(BJ)": -0.025, "rev-vdW-DF2": -0.036, "RPBE+D3(0)": -0.043}, "top_over_the_well_eV": {"r²SCAN+rVV10": 0.74, "HSE06+D3(BJ)": 0.87, "rev-vdW-DF2": 0.76, "RPBE+D3(0)": 0.65}}, "agreement": {"top_over_the_free_gas": "The 4 functionals span 0.24 eV (35% of r²SCAN+rVV10's value), and agree on the sign.", "well_over_the_free_gas": "The 4 functionals span 0.039 eV (61% of r²SCAN+rVV10's value), and agree on the sign.", "note": "At the top the sheet's bonds are 0.24 Å longer in all than when it is empty. By a fit across our cases, that alone lowers RPBE+D3(0)'s value by about 0.2 eV, as the sheet isn't at its own lattice constant, so the spread here isn't that of the fully relaxed methods."}, "the_gas's_vibrations_per_cm": {"about": "Harmonic, with the sheet held still, and negative where imaginary. Those under about 100 are within the noise.", "at_the_top": [226, 236], "along_the_path": -72}, "what_zero_point_energy_would_add_to_the_top_eV": 0.029, "rates": {"about": "Passages a second through one opening, from the gas at 1 bar, by harmonic transition-state theory with no tunnelling: the prefactor times exp(−top/kT). The prefactor has the ideal gas's free energy, and its vibrations and zero-point energy, free and at the top, with the sheet held still and soft or imaginary modes taken as at least 50 cm⁻¹. It counts one saddle, however many alike there are, and assumes that the opening is empty, so it's rough, by a factor of ten or more. A method whose rate would exceed that at which the gas arrives at the channel is left out.", "at_25_C": {"the_gas's_entropy_J_per_mol_K": 146, "log10_of_arrivals_per_s": 8.5, "log10_of_the_prefactor_per_s": 6.1, "log10_of_the_rate_per_s": {"r²SCAN+rVV10": -5.4, "HSE06+D3(BJ)": -8.1, "rev-vdW-DF2": -6.1, "RPBE+D3(0)": -4.0}, "spread_in_decades": 4.1}, "at_400_C": {"the_gas's_entropy_J_per_mol_K": 163, "log10_of_arrivals_per_s": 8.3, "log10_of_the_prefactor_per_s": 6.3, "log10_of_the_rate_per_s": {"r²SCAN+rVV10": 1.2, "HSE06+D3(BJ)": 0.0, "rev-vdW-DF2": 0.9, "RPBE+D3(0)": 1.8}, "spread_in_decades": 1.8}}, "well_before_the_top": {"height_A": 2.2, "from_the_axis_A": 0.11, "closest_contacts_A": ["Ne to H 2.84", "Ne to H 2.85", "Ne to H 2.87", "Ne to H 2.92", "Ne to H 2.92", "Ne to H 2.95"], "bader_charge_e": -0.01, "largest_move_of_a_sheet_atom_A": 0.17, "cell_moment_muB": 0, "gap_between_the_cells_levels_at_Γ_eV": {"r²SCAN+rVV10": 4.95, "HSE06+D3(BJ)": 5.65}}, "top_of_the_path": {"height_A": 0.11, "from_the_axis_A": 0.13, "closest_contacts_A": ["Ne to H 1.95", "Ne to H 1.96", "Ne to H 2.08", "Ne to H 2.08", "Ne to H 2.19", "Ne to H 2.19"], "bader_charge_e": -0.04, "widening_A": {"H": 0.08}, "largest_move_of_a_sheet_atom_A": 1.19, "cell_moment_muB": 0, "gap_between_the_cells_levels_at_Γ_eV": {"r²SCAN+rVV10": 5.0, "HSE06+D3(BJ)": 5.7}, "energy_of_deforming_the_sheet_alone_eV": 0.32}, "path": {"about": "In r²SCAN+rVV10 on the quicker settings, with the smearing's entropy. Here energies count from the first image, in which the gas is already near the sheet, at about -0.03 eV from the free gas. The images include the saddles that were climbed. The others are only roughly relaxed, on springs, and can lie a few per cent over those. Of two humps that mirror each other only one was climbed.", "images_height_A": [3.01, 2.46, 1.93, 1.46, 0.98, 0.47, 0.11, -0.42, -0.91, -1.42, -1.92, -2.46, -3.01], "images_eV": [0.0, -0.02, -0.02, 0.05, 0.23, 0.58, 0.69, 0.53, 0.26, 0.05, -0.02, -0.03, -0.01], "saddles": [{"height_A": 0.11, "eV": 0.69}]}, "structures": {"about": "Cartesian positions in Å, from r²SCAN+rVV10, of the guest and then of 24 of the sheet's atoms about its way.", "cell": [[14.99, 0.0, 0.0], [-7.495, 12.982, 0.0], [0.0, 0.0, 14.0]], "empty": ["B -1.25 3.61 0.00", "N 0.00 2.95 0.00", "B 2.50 -2.89 0.00", "N 2.55 -1.47 0.00", "B 2.53 1.46 0.01", "N 3.75 0.73 0.00", "B 1.25 3.61 0.00", "N 2.51 2.88 0.00", "B 3.75 -0.72 0.00", "N -3.75 0.73 0.00", "B -2.50 -2.89 0.00", "N -1.24 -3.61 0.00", "B -3.75 -0.72 0.00", "N -2.55 -1.47 -0.01", "B -2.53 1.46 0.00", "N -2.51 2.88 0.00", "B 0.00 -2.92 0.00", "N 1.24 -3.61 0.00", "H 0.00 -1.72 0.00", "H -1.68 -0.97 -0.01", "H -1.49 0.86 0.00", "H 0.00 1.94 0.00", "H 1.49 0.86 0.01", "H 1.68 -0.97 0.01"], "well_before_the_top": ["Ne -0.11 -0.01 2.18", "B -1.25 3.61 -0.03", "N 0.00 2.94 -0.02", "B 2.50 -2.89 0.04", "N 2.55 -1.47 0.08", "B 2.53 1.46 0.02", "N 3.75 0.73 0.04", "B 1.25 3.61 0.00", "N 2.51 2.88 0.02", "B 3.75 -0.72 0.05", "N -3.75 0.73 -0.08", "B -2.50 -2.89 -0.04", "N -1.24 -3.61 -0.03", "B -3.75 -0.72 -0.07", "N -2.55 -1.47 -0.07", "B -2.53 1.46 -0.11", "N -2.51 2.88 -0.06", "B 0.00 -2.92 -0.03", "N 1.25 -3.61 0.01", "H 0.00 -1.72 -0.09", "H -1.68 -0.97 -0.09", "H -1.49 0.86 -0.18", "H 0.00 1.94 -0.03", "H 1.49 0.86 -0.01", "H 1.68 -0.97 0.08"], "top_of_the_path": ["Ne -0.12 0.06 0.14", "B -1.25 3.62 -0.33", "N 0.01 2.95 -0.27", "B 2.51 -2.90 0.44", "N 2.57 -1.48 0.60", "B 2.56 1.50 0.49", "N 3.77 0.74 0.40", "B 1.25 3.61 -0.05", "N 2.51 2.89 0.14", "B 3.77 -0.72 0.44", "N -3.77 0.73 -0.47", "B -2.50 -2.89 -0.06", "N -1.25 -3.62 0.13", "B -3.76 -0.73 -0.34", "N -2.55 -1.48 -0.28", "B -2.58 1.49 -0.72", "N -2.51 2.90 -0.47", "B -0.02 -2.97 0.49", "N 1.24 -3.63 0.39", "H -0.07 -1.87 0.91", "H -1.68 -0.99 -0.39", "H -1.62 0.94 -1.18", "H 0.02 1.95 -0.36", "H 1.58 0.99 0.92", "H 1.71 -0.99 0.75"]}, "run_times": ["r²SCAN+rVV10 relaxations of the perfect sheet's unit in VASP, at eight lattice constants (2 atoms): 412 s on 8 vCPUs (AMD EPYC).", "r²SCAN+rVV10 relaxation in VASP, with any trials of other spin states, 7 runs (72 to 73 atoms): 176 to 825 s each on 16 vCPUs (AMD EPYC, Intel Xeon).", "a search for resting places and paths, by the learned potential PET-MAD-S 1.6 (73 atoms): 321 s on 8 vCPUs (Intel Xeon).", "r²SCAN+rVV10 relaxation of one image across its path, in VASP, 13 runs (73 atoms): 184 to 375 s each on 16 vCPUs (AMD EPYC, Intel Xeon).", "r²SCAN+rVV10 search for a saddle in VASP, with the guest's vibrations and any trials of other spin states there (73 atoms): 987 s on 16 vCPUs (Intel Xeon).", "single points in VASP, with any trials of other spin states, by r²SCAN+rVV10, rev-vdW-DF2, RPBE+D3(0), 3 runs (72 to 73 atoms): 350 to 460 s each on 16 vCPUs (AMD EPYC).", "single points in VASP, with any trials of other spin states, by r²SCAN+rVV10, HSE06+D3(BJ), 3 runs (72 to 73 atoms): 269 to 291 s each on 32 vCPUs (AMD EPYC, Intel Xeon).", "single points in VASP, with any trials of other spin states, by r²SCAN+rVV10 (72 atoms): 177 s on 16 vCPUs (AMD EPYC).", "single points in VASP, with any trials of other spin states, by r²SCAN+rVV10, rev-vdW-DF2, RPBE+D3(0) (1 atoms): 207 s on 8 vCPUs (AMD EPYC).", "single points in VASP, with any trials of other spin states, by r²SCAN+rVV10, HSE06+D3(BJ) (1 atoms): 106 s on 8 vCPUs (Intel Xeon).", "single points in VASP, with any trials of other spin states, by r²SCAN+rVV10 (1 atoms): 58 s on 8 vCPUs (AMD EPYC)."]}